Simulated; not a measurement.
{"step": "Ni(tmeda)* → Ni(CH3N(CH2)CH2CH2N(CH3)CH3)* + H*", "abbreviations": {"tmeda": "tetramethylethylenediamine, C6H16N2"}, "face": "Ni₂Al₃(10-11)", "about": "Part of a network of reactions for the thermal atomic layer deposition of Ni2Al3 on itself. The slab was cut from the crystal at rev-vdW-DF2's lattice (a = 4.023, c = 4.895 Å), and is 8.5 Å thick, with its lowest 56% of atoms held and Al outermost. In rev-vdW-DF2 it had the lowest surface energy of 27 endings of 9 low-index faces that aren't polar, each in its smallest cell, at chemical potentials midway between those of the film's equilibria with its two neighbouring solids. In rev-vdW-DF2's tests of this slab with Cl, CO and an adatom, a finer k-mesh than the energies' moved an energy of adsorption by up to 0.01 eV (0.9%), a wider cell (where the site was the same) by 0.01 eV (0.9%), and more held layers by 0.04 eV (2.9%), where the percentages are of those energies' mean size.", "method": "Plane-wave PAW DFT in our DFT code. rev-vdW-DF2 made the structures and vibrations, from starts that learned potentials proposed, and r²SCAN+rVV10, optB88-vdW and RPBE are single points on those structures. optB88-vdW is close kin to rev-vdW-DF2, so their agreement shows little, and RPBE has no dispersion, so it binds large fragments too weakly. A star marks what is adsorbed. Each fragment is alone in its cell on a clean face, where a film that grows is crowded and rough. Energies are electronic, with no zero-point energy unless they say so. The slab is Al60Ni30, with its lowest 50 atoms held, in a cell of 1.21 nm² by 27.5 Å, with a dipole correction. Its k-mesh is 2×2 shifted for structures and 3×3 for energies, which are extrapolated from a Gaussian smearing of 0.2 eV. Each energy had a search for lower electronic states. rev-vdW-DF2's also tested for a magnet, and the other methods have spin only where it found one. Wavenumbers are with the slab held still, so by the reduced mass the stretch of a bond to one of its atoms is too low, by up to about half where that atom is much the lighter. Reactants and products are each at their lowest found, and apart, from runs that aren't among those timed here. Atoms count as bonded within 1.22 times the sum of their covalent radii plus 0.1 Å, and hollows of different stacking aren't told apart.", "search": "The learned potential PET-MAD began 18 scans and 40 guesses with the bonds half made, and refined the lowest, which it also tried at 24 other places. Another learned potential climbed from 32 copies of the lowest tops. DFT tried 3 of the lowest paths, and a lower one may exist. Moves between sites and conformers are taken to be faster than the step. One calculator jumped between all these structures, which is the likely cause of any warning on its trajectory's energy.", "known_errors": ["Against 15 barriers of small molecules on Ru, Rh, Ir and NiAl, derived from measurements (three are those of functionals that match molecular beams, one of them RPBE), the mean absolute error was 0.41 eV (46% of the mean size) in rev-vdW-DF2, 0.50 (55%) in r²SCAN+rVV10, 0.35 (39%) in optB88-vdW and 0.16 (18%) in RPBE. On average rev-vdW-DF2 put the 7 from the gas 0.56 eV (77%) too low, the 5 splittings on the surface 0.29 eV (31%) too low and the 3 recombinations 0.28 eV (22%) too high. In rev-vdW-DF2, 29 differences between them of over 0.2 eV (0.87 on average) were 58% off, and 86% had the right sign. So rev-vdW-DF2 missed our pass mark (0.2 eV and 25%, with differences under 50% off and 85% right in sign). RPBE met it. Trends between faces are barely tested. No measured case had a halogen, a precursor or a large ligand, or was on Mo or a silicide.", "In all 26 whole reactions that were checked against tabulated enthalpies (of metal halides, carbonyls and RuO₄), all four methods put the way from the gaseous precursor to the film too far uphill, by a mean 1.6 to 1.9 eV a molecule (47% to 57% of the mean size). Their spread doesn't show this error, and how it's shared among the steps is unknown.", "A random 162 steps were searched again on PET-MAD alone, about three times as hard and from another seed. In rev-vdW-DF2 its top was over 0.1 eV lower (about 14% of a typical barrier) in 24, and that much higher in 11. Only 10 of the lower ones were converged saddles that lead to the products, and those were at most 0.5 eV lower.", "As a test of the program alone, VASP made r²SCAN+rVV10 single points on the same structures for 1099 steps of smaller fragments without spin. Its barriers differed from our DFT code's by a mean 0.004 eV (0.6% of their mean size), and by at most 0.03."], "outcome": "The top is a saddle that was converged on DFT's forces, with a negative curvature along its mode. DFT relaxations from its two sides gave the structures before and after it. Those could stop at 0.05 eV/Å, so either may be a shelf and no true minimum.", "top_above_the_reactants_eV": {"rev-vdW-DF2": 1.39, "r²SCAN+rVV10": 1.48, "optB88-vdW": 1.44, "RPBE": 1.48, "range": "0.09 eV, 6% of their mean size (0.09 eV without RPBE)"}, "reaction_energy_eV": {"rev-vdW-DF2": -0.33, "r²SCAN+rVV10": -0.3, "optB88-vdW": -0.4, "RPBE": -0.22, "range": "0.18 eV, 58% of their mean size (0.10 eV without RPBE)", "signs": "agree"}, "rates": {"about": "By transition-state theory, at kT/h over the highest in free energy of the top and the two sides, with no tunnelling, diffusion or count of equivalent paths. Where two fragments meet, a constant is per site, and is to be multiplied by both coverages. The adsorbate's atoms vibrate harmonically on a rigid slab, with imaginary modes and those under 50 cm⁻¹ raised to that, which understates the entropy of what is loosely bound.", "°C": [200, 300, 400], "forward": {"rev-vdW-DF2_zero_point_change_to_the_top_eV": -0.21, "rev-vdW-DF2_prefactor_over_the_top_at_300_°C_per_s": "2.2e+12", "log10_rate_constant_per_s": {"rev-vdW-DF2": [-0.3, 2.0, 3.6], "r²SCAN+rVV10": [-1.2, 1.2, 2.9], "optB88-vdW": [-0.7, 1.6, 3.3], "RPBE": [-1.2, 1.2, 2.9], "range": [0.9, 0.8, 0.7], "range_without_RPBE": [0.9, 0.8, 0.7]}}, "backward": {"rev-vdW-DF2_zero_point_change_to_the_top_eV": -0.05, "rev-vdW-DF2_prefactor_over_the_top_at_300_°C_per_s": "1.6e+13", "log10_rate_constant_per_s": {"rev-vdW-DF2": [-4.6, -1.5, 0.7], "r²SCAN+rVV10": [-5.3, -2.0, 0.3], "optB88-vdW": [-5.8, -2.5, -0.1], "RPBE": [-4.3, -1.2, 0.9], "range": [1.5, 1.3, 1.0], "range_without_RPBE": [1.2, 1.0, 0.8]}}}, "in_rev-vdW-DF2": {"apart": {"Ni(tmeda)*": "Ni to 4 Al", "Ni(CH3N(CH2)CH2CH2N(CH3)CH3)*": "Ni to 4 Al; C to 1 Al; N to 1 Al", "H*": "H to 1 Al"}, "along_the_path": {"before": {"eV_against_the_top_on_the_structures_mesh": -1.42, "parting_C2–H3_Å": 1.1, "bonded": "Ni to 4 Al"}, "top": {"eV_against_the_top_on_the_structures_mesh": 0.0, "parting_C2–H3_Å": 1.56, "bonded": "Ni to 4 Al; C to 1 Al; H to 2 Al"}, "after": {"eV_against_the_top_on_the_structures_mesh": -1.48, "parting_C2–H3_Å": 3.03, "bonded": "Ni to 4 Al; C to 1 Al; H to 1 Al"}}, "at_the_top": {"bonds_to_the_slab_Å": {"Ni1–Al(s)": [2.35, 2.42, 2.47, 2.53], "C2–Al(s)": [2.32], "H3–Al(s)": [1.94, 1.98]}, "own_bonds_Å": {"Ni1–N6": 2.1, "C2–N6": 1.47, "N6–C7": 1.48, "N6–C11": 1.48, "C11–C14": 1.52, "Ni1–N17": 2.19, "C14–N17": 1.49, "N17–C18": 1.48, "N17–C22": 1.48}, "bader_charge_e": -2.03, "bader_charges_e": {"Ni1": -1.32, "C2": -0.06, "N6": -0.95, "C7": 0.29, "C11": 0.31, "C14": 0.31, "N17": -0.93, "C18": 0.29, "C22": 0.3}, "work_function_eV": {"clean": 3.87, "with_it": 2.64}, "largest_move_of_a_slab_atom_Å": 0.36, "wavenumbers_cm-1": "1329i 50 59 79 109 131 139 155 175 188 208 214 245 274 281 290 296 375 401 434 440 458 462 578 602 752 774 836 921 933 971 990 1003 1034 1038 1042 1078 1108 1114 1150 1194 1200 1208 1221 1256 1263 1323 1355 1385 1392 1404 1411 1416 1421 1425 1432 1437 1441 1442 1451 2854 2871 2873 2875 2878 2895 2928 2975 2977 2985 2987 3001 3018 3027 3037", "structure_Å": "Ni1 0.00 0.00 1.59; C2 1.65 2.19 2.43; H3 1.02 3.28 1.51; H4 1.99 3.03 3.07; H5 2.49 1.49 2.30; N6 0.52 1.45 3.02; C7 -0.57 2.38 3.37; H8 -1.46 1.83 3.69; H9 -0.83 2.97 2.48; H10 -0.24 3.07 4.17; C11 0.93 0.65 4.20; H12 1.08 1.30 5.08; H13 1.89 0.17 3.96; C14 -0.13 -0.40 4.49; H15 0.15 -0.99 5.39; H16 -1.09 0.08 4.71; N17 -0.32 -1.29 3.32; C18 0.69 -2.37 3.34; H19 1.70 -1.94 3.29; H20 0.59 -2.98 4.26; H21 0.56 -3.01 2.46; C22 -1.67 -1.90 3.39; H23 -1.78 -2.63 2.57; H24 -2.43 -1.13 3.28; H25 -1.81 -2.43 4.35; Al(s) 1.73 -0.88 0.07; Al(s) -1.52 1.05 0.03; Al(s) 1.13 1.80 0.20; Al(s) -0.84 -1.52 0.00; Al(s) 0.48 4.60 0.19"}}, "run_times": ["a search for a fragment's poses with the learned potential PET-MAD (115 atoms): 895 s on 16 vCPUs (AMD EPYC).", "a search for a step's saddles with the learned potential PET-MAD (115 atoms): 1,269 s on 16 vCPUs (Intel Xeon).", "rev-vdW-DF2 search for a saddle and its ends in our DFT code, with the learned potential PET-MAD choosing the steps (115 atoms): 1,631 s on 16 vCPUs (Intel Xeon).", "rev-vdW-DF2 relaxation of a slab in our DFT code (90 atoms): 31 s on 16 vCPUs (AMD EPYC).", "rev-vdW-DF2 single point on a slab in our DFT code, with a search for lower electronic states, 3 runs (90 to 115 atoms): 22 to 587 s each on 16 vCPUs (AMD EPYC, Intel Xeon).", "r²SCAN+rVV10 single point on a slab in our DFT code, with a search for lower electronic states, 2 runs (90 to 115 atoms): 160 to 209 s each on 16 vCPUs (AMD EPYC, Intel Xeon).", "optB88-vdW single point on a slab in our DFT code, with a search for lower electronic states, 2 runs (90 to 115 atoms): 56 to 123 s each on 16 vCPUs (AMD EPYC, Intel Xeon).", "RPBE single point on a slab in our DFT code, with a search for lower electronic states, 2 runs (90 to 115 atoms): 85 to 205 s each on 16 vCPUs (Intel Xeon).", "searches for saddles and their ends with a learned potential, and not DFT (115 atoms): 40 s on one shared H100.", "rev-vdW-DF2 force constants of an adsorbate by finite differences in our DFT code, 5 runs (115 atoms): 497 to 1,622 s each on 16 vCPUs (AMD EPYC, Intel Xeon)."]}